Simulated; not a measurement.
{"formula": "MnPt", "space_group": "P4/mmm", "property": "magnetocrystalline anisotropy and orbital moments", "method": {"name": "r²SCAN with spin–orbit coupling, in the projected form, by second variation, summed by tetrahedra", "program": "dft", "known_error": "On 20 ferromagnetic metals in our tests, given their measured structures and orders, it had the measured easy direction for 16 and the anisotropy constant within a factor of two for 10, but another order can reverse its sign. r²SCAN has no unique form for spins that can tilt. On 60 random magnets with small cells, in the DFT code but with smearing, older PAW data and coarser k-meshes, the spin–orbit part in its multicollinear form, which we trust less, differed from the projected form's by a median of 21%, and had the other sign for 6. In the projected form, second variation came within 10% of self-consistent runs for 56 of the 58 of those that had both."}, "notes": ["In the calculated order, spins are opposed in all of the Mn–Mn pairs at 2.83 Å and in none at 3.66 Å. The real crystal's pattern can be another.", "The anisotropy is for 0 K, and includes the dipolar energy. We haven't tested the orbital moments against measurements.", "The remaining notes are on the crystal's structure and ground state.", "r²SCAN can give a metal moments that are too large, or that the real one lacks, and can choose the wrong order.", "r²SCAN's large moments on Mn made several metals' volumes over 5% too large in our tests."], "caution": "Some of these results are doubtful; see the notes after them.", "structure": {"cell": {"a": 2.834, "c": 3.659}, "sites": [["Mn", "1a", 0, 0, 0], ["Pt", "1d", 0.5, 0.5, 0.5]], "relaxed_in": "r²SCAN", "starting_structure": "a measured one from the Crystallography Open Database"}, "values": {"anisotropy_constant_MJ_per_m3": 0.71, "anisotropy_energy_meV_per_magnetic_atom": 0.13, "easy_axis": "c", "direction_is_clear_of_the_k_point_error": true, "orbital_moments_μB": {"spins along c": {"Mn": 0.026}, "spins along [110]": {"Mn": 0.02}}}, "measured": ["The measured direction of the moments is along c, by neutron diffraction, on a powder (quoted by Kang et al., arXiv:2112.13954, 2021).", "A measured direction is that of the real order, which may not be the calculated one, and can change with temperature."], "ground_state": {"method": "r²SCAN", "program": "dft", "energy_above_hull_meV_per_atom": 0, "magnetic_order": "antiferromagnetic"}, "notes_on_the_results": {"notes": ["Spin–orbit coupling is added to the collinear state by second variation. In r²SCAN the spin moments within atomic spheres are Mn ±4.04 μB.", "The easy axis is c. Spins at right angles to it, along [110], cost 0.130 meV per magnetic atom more, so K = 0.71 MJ/m³, to within about 0.20 from the k-points and how they are summed.", "In meV per magnetic atom, the energy along [110] less that along c is made of +0.023 from spin–orbit coupling in second variation with smearing, +0.004 from removing the smearing and +0.103 from the dipolar fields between the atoms (without a sample's shape). Half the change in each element's spin–orbit energy is Mn −0.425, Pt +0.399. That splits what two elements cause together equally between them, and would add up to the first part if second order were exact.", "Orbital moments are means over a site's atoms, projected on orthogonalised (Löwdin) atomic orbitals, in second variation, and positive where parallel to the atom's spin.", "The elements' parts nearly cancel, so second variation may be far off a self-consistent result.", "The dipolar part is summed over the spin density of the run without spin–orbit coupling. It leaves out each atom's field on itself, taking an atom to be all the points that lie nearest to it.", "In its projected form, r²SCAN sees the spin density only along the direction that is being tested, so a tilt of the spins away from that direction has no exchange field.", "By the DFT code's own check, second variation's spin–orbit part may be off even in sign, through terms of higher order in the coupling or too coarse a k-mesh.", "The finest k-mesh has 18,522 points. The directions' energies are summed on it by tetrahedra, which have no smearing but converge more slowly with the k-mesh. The density, the spin and orbital moments and the elements' shares have a Gaussian smearing of 0.1 eV. The PAW data and the cutoff, of 627 eV, are the defaults of the DFT code."]}, "run_times": {"this_property": ["r²SCAN single point (4 atoms, 686 k-points, spin-polarised): 8 s on 4 vCPUs (Intel Xeon).", "NumPy and SciPy, dipolar sum over the spin density: 1 s on 4 vCPUs (Intel Xeon).", "r²SCAN single point with force-theorem magnetic anisotropy, continued from the converged state, 2 runs (4 atoms, 686 k-points, spin-polarised): 82 s (5,488-point k-mesh for the non-self-consistent bands) and 2.7 min (18,522-point k-mesh for the non-self-consistent bands) on 4 vCPUs (Intel Xeon).", "Together these used 17 vCPU-minutes."]}}